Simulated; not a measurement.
{"formula": "YMn4S8", "space_group": "R-3m", "property": "plasma frequency and Fermi velocity", "method": {"name": "r²SCAN", "program": "The DFT code and BoltzTraP2 26.3.1", "known_error": "In our tests on 28 metals, its plasma frequencies missed the measured ones by 13% in the median and were mostly too high, most of all in the magnets Fe and FeSn, at 1.7 and 2.6 times the measured."}, "notes": ["BoltzTraP2 interpolated the bands from 94 irreducible k-points. The sums over the Fermi surface are at 300 K, without spin–orbit coupling. The plasma frequency is Drude's, unscreened. All electrons are taken to have one mean free path λ, which isn't calculated. Correlations that make electrons heavier are left out.", "These are the figures of the magnetic order that is given, and can change much with that order.", "The remaining notes are on the crystal's structure and ground state.", "Without a U, r²SCAN can turn an insulating sulfide or selenide with moments into a metal, as r²SCAN did GaV₄S₈ in our tests, though most such metals had no gap in HSE06 either.", "r²SCAN can give a metal moments that are too large, or that the real one lacks, and can choose the wrong order."], "caution": "The crystal's structure or ground state is in some doubt; see the notes after the results.", "structure": {"cell": {"a": 7.036, "c": 19.077}, "sites": [["Y", "3a", 0, 0, 0], ["Mn", "3b", 0, 0, 0.5], ["Mn", "9d", 0.5, 0, 0.5], ["S", "6c", 0, 0, 0.234], ["S", "18h", 0.1623, 0.8377, 0.0964]], "relaxed_in": "r²SCAN", "starting_structure": "a calculated one from the Alexandria database"}, "values": {"plasma_frequency_eV": 1.96, "rms_fermi_velocity_1e5_m_per_s": 2.53, "resistivity_times_mean_free_path_1e-16_ohm_m2": 34.7, "lowest_plasma_frequency_eV": 1.49, "highest_plasma_frequency_eV": 2.16, "resistivity_times_mean_free_path_along_best_axis_1e-16_ohm_m2": 29.8, "resistivity_times_mean_free_path_along_worst_axis_1e-16_ohm_m2": 51.5, "spin_polarisation_of_current_percent": 90}, "ground_state": {"method": "r²SCAN", "program": "dft", "energy_above_hull_meV_per_atom": 66, "magnetic_order": "ferrimagnetic", "kind_of_order_is_decided_in_this_method": false}, "notes_on_the_results": {"notes": ["The plasma frequency is 2.16 eV in the ab plane and 1.49 along c, with a root mean square of 1.96.", "The resistivity times λ is 29.8 × 10⁻¹⁶ Ω m² in the ab plane and 51.5 along c, with a harmonic mean of 34.7.", "The mean plasma frequency is 1.91 eV for the majority spin and 0.44 eV for the minority spin, which add in squares. In these sums the two spins have 0.46 and 0.03 states per eV and atom, with root-mean-square velocities of 2.53 and 2.46 × 10⁵ m/s. With one relaxation time, the current's spin polarisation is 90%, in favour of the majority spin.", "The remaining notes are on the crystal's structure and ground state.", "The magnetic order is undecided, since the lowest states are too close to rank with confidence.", "The Mn ions lie on a symmetry axis and, by a rough count from the net moment, may have their d level partly filled, and no run started from a Jahn–Teller distortion that alternates from ion to ion. So r²SCAN could have missed a gap that needs such a distortion, or an order of the orbitals or charges."]}, "run_times": {"this_property": ["r²SCAN single point with band energies, 3 runs (13 atoms, 7×7×7 k-mesh, spin-polarised): from 13 s (bands at 40 k-points) to 27 s (bands at 320 k-points) on 16 vCPUs (AMD EPYC), summing to 61 s.", "BoltzTraP2, band interpolation and Boltzmann transport, 2 runs (13 atoms, 10 bands): 3 s (40 irreducible k-points) and 3 s (94 irreducible k-points) on 4 vCPUs (AMD EPYC).", "Together these used 17 vCPU-minutes."]}}